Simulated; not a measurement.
{"formula": "Pu2Cl5", "space_group": "C2/c", "property": "band gap", "method": {"name": "HSE06, without phonons or spin–orbit coupling", "program": "dft", "known_error": "We have no test on such magnets, and in our tests on four magnetic dioxides of actinides HSE06 missed the measured gap by 0.3 eV on average."}, "notes": ["The least direct gap is taken within one spin.", "HSE06's band edges were sought on its k-mesh, at points where the ground state's bands lie at or near their edges, and where its own levels pointed to a narrower gap. So a place that symmetry doesn't fix is usually taken from those bands, and is only rough.", "Spin–orbit coupling, which is left out, splits a partly filled f shell, and may change this gap markedly.", "Coordinates of k are in the reciprocal axes of the conventional cell.", "The remaining notes are on the crystal's structure and ground state.", "A partly filled 5f shell has several states in r²SCAN, and a calculation can end in one that is up to 0.1 eV per atom above the lowest, with another gap and another ranking of the magnetic orders. In our tests, r²SCAN put plutonium's dihalides, Pu₂Cl₅ and Pu₂Br₅ 50 to 150 meV per atom below mixtures of the metal and the trihalide. That is doubtful, since a study of the phase diagram of Pu and PuCl₃ found no lower chloride (Los Alamos report LADC-5728).", "r²SCAN puts the filled 5f levels of plutonium too high and the empty ones too low, so the real gap may be much wider than r²SCAN's, as it was by 1.5 to 2 eV in our tests of three dioxides.", "r²SCAN+rVV10 can choose the wrong magnetic order, or give one to a crystal that really has none."], "caution": "The crystal's structure or ground state is in some doubt; see the notes after the results.", "values": {"band_gap_eV": 0.43, "gap_type": "indirect, but nearly direct", "valence_top_at": "near k = (1, 0.37, 0)", "conduction_bottom_at": "Γ", "least_direct_gap_eV": 0.45, "least_direct_gap_at": "near k = (1, 0.28, 0)", "band_gap_with_spin_orbit_eV": null}, "structure": {"cell": {"a": 15.157, "b": 6.415, "c": 7.323, "beta": 97.52}, "sites": [["Pu", "8f", 0.1143, 0.2255, 0.0805], ["Cl", "4e", 0, 0.9252, 0.25], ["Cl", "8f", 0.0851, 0.3742, 0.4304], ["Cl", "8f", 0.2186, 0.0793, 0.8117]], "relaxed_in": "r²SCAN+rVV10", "starting_structure": "a calculated one from the Open Quantum Materials Database"}, "ground_state": {"method": "r²SCAN+rVV10", "program": "dft", "energy_above_hull_meV_per_atom": 0, "band_gap_eV": 0.17, "band_gap_with_spin_orbit_eV": 0.16, "magnetic_order": "ferromagnetic"}, "notes_on_the_results": {"notes": ["Both edges belong to the majority spin.", "HSE06 with spin–orbit coupling isn't set up here for magnets. The change that the coupling makes in r²SCAN+rVV10 would leave a gap of 0.41 eV, but what it does to this partly filled shell there needn't hold in HSE06.", "The remaining notes are on the crystal's structure and ground state.", "The ground state's moments on plutonium are the spins alone, without the orbital moments that spin–orbit coupling brings. The real moments on plutonium, and their order, may be quite different, or they may vanish."]}, "run_times": {"this_property": ["HSE06 single point with band energies, 3 runs (14 atoms, 30 k-points, spin-polarised): from 14 min to 45 min (both of those: bands at 11 k-points) on 16 vCPUs, summing to 76 min.", "PBEsol+U single point, 2 runs (14 atoms, 9 k-points, spin-polarised): 28 to 39 s each on 4 vCPUs (Intel Xeon).", "PBEsol+U search for the lowest filling of the orbitals (14 atoms, 9 k-points, spin-polarised, light settings): 5.2 min on 4 vCPUs (Intel Xeon).", "Together these used 21 vCPU-hours."]}}